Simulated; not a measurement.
{"defect": "interstitial H", "place": "10.9 Å from the electrode's outer plane at interface 1 and 1.4 Å from the boundary between the oxides, in the amorphous HfO₂", "stack": "amorphous HfO₂ and amorphous SiO₂ between TiN(001) electrodes with 1.7 more O per nm²", "series": ["Interstitial H, in a stack of amorphous HfO₂ and amorphous SiO₂ between TiN(001) electrodes with 1.7 more O per nm², by its depth", "Interstitials beside the boundary between the oxides, in the film of interface 1, in a stack of amorphous HfO₂ and amorphous SiO₂ between TiN(001) electrodes with 1.7 more O per nm², by the element"], "model": "The clean cell has 311 atoms and an area of 116 Å², with sides of 10.8 and 10.8 Å. It repeats the electrode and the oxide with no vacuum, so it's a shorted capacitor with two interfaces, whose outer planes of metal are 23.0 Å apart. The amorphous HfO₂ lies at interface 1 and reaches 12.2 Å from it, and the amorphous SiO₂ at interface 2. The electrode is 5 atomic planes of rock-salt TiN(001). It has r²SCAN's lattice. The oxide has 2 O atoms beyond its formula for each interface. So thin a glass lies partly in layers along the electrodes. The clean stack has fields of its own, which a charged defect feels: its bands fall towards the boundary between the oxides from both sides, by about 1.2 eV through the SiO₂. The learned potential PET-MAD melted the oxide and cooled it over 19 ps to its bulk's density, with springs that kept the electrode whole, the silica fully bonded and the layers from mixing. r²SCAN took the lowest of 3 such stacks, tried 56 local disturbances on it (none of the last round lowered it by over 0.06 eV), and relaxed its atoms and period. It is one model, and a real interface has many structures. A barrier comes from a straight line through the oxide's inner potentials, extended towards the metal, though in a glass they can bend. ", "method": "Plane-wave PAW DFT, with waves that fade out about a cutoff of 510 eV and end at 561, a shifted 2×2×1 k-mesh and 0.2 eV of Gaussian smearing, extrapolated to none. The meta-GGA r²SCAN and the screened hybrid HSE06 each relaxed all the atoms, and the meta-GGA LAK is a single point on r²SCAN's structures. Each functional's last run had a search for lower electronic states, and a free spin unless a note says otherwise. A hybrid gives the oxide the widest gap of these, and is the least suited to the metal. The learned potential PET-MAD relaxed 26 starts at this site. r²SCAN relaxed 3 of the resulting forms, and then the lowest with its ions moved as for a higher and a lower charge. HSE06 began from r²SCAN's lowest, from any near rival of another charge, and with those moves if a level lay near the Fermi level. Before r²SCAN's lowest form was chosen, another learned potential relaxed 64 distortions of the best so far, and r²SCAN relaxed 2 of the new forms that it gave. The lattice is the clean stack's. Every formation energy includes r²SCAN's step to a 4×4×1 mesh, which is +0.01 eV. The oxide's band edges are its bulk's in the same functional, lined up by the potential at its inner atoms. A glass's lie in the tails of its bands. The cell is neutral, so any charge on the defect comes from the electrodes, whose Fermi level sets it. Every value is for this cell's 8.6 × 10¹³ defects per cm², with no correction to a lone defect. Inside the oxide that density favours smaller charges, lowers a positive defect's levels and raises a negative one's. No value has vibrations or temperature.", "known_errors": "Against 10 measured barriers for electrons, in stacks with stoichiometric interfaces, HSE06 was 1.34 eV off on average (42% of their size), mostly too low. That failed our check, as it did no better between like cases than predicting no change. Against 8 measured barriers for electrons, in stacks with oxidised interfaces, HSE06 was 0.80 eV off on average (25% of their size), mostly too low. That failed our check, as it did no better between like cases than predicting no change. A defect's shift of the barrier had the measured sign in 9 of 9 cases in HSE06, as a median over sites, though 7 of those medians were under 0.1 eV. No formation energy or size of a shift was checked. Where this model's barriers differ from a real gate's, a defect inside the oxide can take another charge there, and its energy differs by about its charge times that. In r²SCAN, doubling the cell's area (at one k-point) lowered the formation energies of charged defects inside the oxide by 0.07 to 0.21 eV in HfO₂ (four cases, averaging 3.5% of their mean size) and by 0.4 to 0.5 eV in SiO₂ (three, 23%). It moved two in amorphous Al₂O₃ by −0.1 and +0.7 eV, the second of which had rebuilt the small cell's glass, and two at an interface by up to 0.06 eV. A harder search, from other random starts, agreed within 0.02 eV in 22 of 23 sampled cases, and lowered one O vacancy in a glass by 1.4 eV (23%). Both used only PET-MAD. Further starts from another learned potential lowered 5 of 50 cases by over 0.1 eV, by a median of 0.4 eV (19%) and up to 4.8, and the method says whether this case had those. No search annealed, so a lower form can still be missed, above all in a glass.", "notes": ["In HSE06 and r²SCAN the bonding also changed over 5 Å from the defect (11 bonds), which is particular to this model, and the bands' shifts include that dipole.", "Only places within 3 to 4 Å of one void were tried, and in a glass a search from 1 Å away has ended half an eV apart."], "conventions": "A formation energy exchanges atoms with H₂ molecules. Edges and peaks count from the Fermi level, and the near atoms' places from the defect, with z rising through the oxide from interface 1 to 2. The barrier runs from the Fermi level to the oxide's conduction edge, and HSE06's is for its own relaxed stack. The bands' shift fades towards a far electrode because the two are shorted. A peak is one in the density of Kohn–Sham states on the oxide's atoms near the defect, between −5 and +2.8 eV, and isn't a charge transition level. An orbital of both spins that lay wholly on those atoms would count as two states. The defect's charge state counts from the clean site, and is inferred from the count of electrons, the spin and the electrode's gain of Bader electrons, where those agree. Other charge states are given if they were found within 0.7 eV in r²SCAN, or 0.35 in HSE06. The electrode's gain is a tenth to four fifths of the charge, since the oxide's polarisation offsets part of it, and its outer layer can take part.", "formation_energy_eV": {"HSE06": 0.61, "LAK": 0.37, "r²SCAN": 0.52}, "inferred_charge_state": {"HSE06": "−1", "LAK": "−1", "r²SCAN": "−1"}, "other_charge_states_found_eV_higher": {"HSE06": {"+1": 0.28}, "LAK": {"+1": 0.67}, "r²SCAN": {"+1": 0.45}}, "agreement_of_the_functionals": {"formation_energy": "the same sign in all, with a spread of 0.24 eV, or 48% of its mean size"}, "relaxed_structure": {"HSE06": {"bonds_angstrom": {"H312": {"Hf226": 1.99, "Hf159": 2.07}}, "new_bonds_between_host_atoms_angstrom": {"Hf131–O212": 2.21, "Hf136–O194": 2.1, "Hf136–O197": 2.41, "Hf137–O178": 2.4, "O154–Hf218": 2.8, "O179–Hf199": 2.24, "Hf200–O202": 2.49}, "broken_bonds_angstrom": {"N111–Hf199": 3.29, "Hf133–O141": 3.06, "Hf136–O142": 3.62, "Hf136–O179": 3.17, "Hf149–O198": 2.88, "O183–Hf200": 3.08, "O192–Hf204": 2.97, "O203–Hf227": 3.29}, "largest_move_of_a_host_atom_angstrom": {"beyond": 0.67}, "near_atoms_angstrom": {"H312": [0.0, 0.0, 0.0], "Hf226": [-0.5, 1.82, -0.65], "Hf159": [1.56, -0.65, -1.2], "O212": [1.5, 1.47, -0.71], "O157": [-1.58, 0.44, -1.64], "O221": [-0.14, -2.14, -1.17], "O244": [2.09, -1.87, 0.59], "O263": [-1.3, 2.24, 1.26], "O193": [0.64, -0.37, -3.03], "O176": [-0.33, 0.47, 3.07], "Hf163": [-1.21, -1.27, -2.68], "Si273": [-0.36, 2.02, 2.65], "O271": [-0.8, -1.99, 2.71], "O170": [1.08, 2.51, 2.18], "O173": [3.53, 0.0, -1.17], "O231": [0.58, 3.72, -0.5], "Hf131": [2.19, 3.1, 0.61]}}, "r²SCAN": {"bonds_angstrom": {"H312": {"Hf226": 2.0, "Hf159": 2.07}}, "new_bonds_between_host_atoms_angstrom": {"Hf131–O212": 2.22, "Hf136–O197": 2.39, "Hf137–O178": 2.4, "O179–Hf199": 2.26, "Hf200–O202": 2.4}, "broken_bonds_angstrom": {"N111–Hf199": 3.3, "Hf133–O141": 3.05, "Hf136–O142": 3.66, "Hf136–O179": 3.08, "Hf149–O198": 2.85, "O183–Hf200": 3.11, "O192–Hf204": 2.97, "O203–Hf227": 3.31}, "largest_move_of_a_host_atom_angstrom": {"within 5 Å": 1.11, "beyond": 0.65}}}, "other_minima_without_the_electronic_search": {"HSE06": [{"eV_higher": 0.28, "bonded_to": "one O"}], "r²SCAN": [{"eV_higher": 0.42, "bonded_to": "two Hf"}, {"eV_higher": 0.45, "bonded_to": "two Hf"}, {"eV_higher": 0.52, "bonded_to": "one O"}]}, "electrons": {"HSE06": {"oxide_edges_nearest_the_defect_in_the_clean_stack_eV": {"valence": -4.42}, "those_edges_as_the_layer_of_defects_shifts_them_eV": {"valence": -4.43}, "peaks_that_it_adds_in_that_gap": [{"eV": -3.68, "state": "filled", "states_on_the_near_atoms": 1.8, "mostly_on": ["H312", "O212"]}], "bader_electrons_gained_by_the_electrode": -0.52, "bader_charges": {"H312": -0.55, "Hf226": 2.66, "Hf159": 2.73}, "their_changes_from_the_clean_stack": {"Hf226": -0.06, "Hf159": -0.06}, "spin_on_the_near_atoms_muB": 0.0, "shift_of_the_oxide's_bands_eV_by_distance_from_that_interface": {"5 Å": 0.13, "8 Å": -0.02, "11 Å": -0.01, "15 Å": -0.06, "19 Å": -0.03}}, "LAK": {"oxide_edges_nearest_the_defect_in_the_clean_stack_eV": {"valence": -3.79}, "those_edges_as_the_layer_of_defects_shifts_them_eV": {"valence": -3.7, "conduction": 0.88}, "peaks_that_it_adds_in_that_gap": [{"eV": -3.24, "state": "filled", "states_on_the_near_atoms": 1.8, "mostly_on": ["H312", "O212"]}], "bader_electrons_gained_by_the_electrode": -0.52, "bader_charges": {"H312": -0.58, "Hf226": 2.67, "Hf159": 2.74}, "their_changes_from_the_clean_stack": {"Hf226": -0.05, "Hf159": -0.05}, "spin_on_the_near_atoms_muB": 0.0, "shift_of_the_oxide's_bands_eV_by_distance_from_that_interface": {"5 Å": 0.13, "8 Å": 0.03, "11 Å": 0.09, "15 Å": 0.0, "19 Å": -0.01}}, "r²SCAN": {"oxide_edges_nearest_the_defect_in_the_clean_stack_eV": {"valence": -3.66}, "those_edges_as_the_layer_of_defects_shifts_them_eV": {"valence": -3.57, "conduction": 0.87}, "peaks_that_it_adds_in_that_gap": [{"eV": -3.07, "state": "filled", "states_on_the_near_atoms": 1.7, "mostly_on": ["H312", "O212"]}], "bader_electrons_gained_by_the_electrode": -0.51, "bader_charges": {"H312": -0.55, "Hf226": 2.62, "Hf159": 2.68}, "their_changes_from_the_clean_stack": {"Hf226": -0.06, "Hf159": -0.05}, "spin_on_the_near_atoms_muB": 0.0, "shift_of_the_oxide's_bands_eV_by_distance_from_that_interface": {"5 Å": 0.12, "8 Å": 0.03, "11 Å": 0.08, "15 Å": 0.0, "19 Å": -0.01}}}, "run_times": ["search of the defect's forms with the learned potential PET-MAD (312 atoms): 507 s on 16 vCPUs (Intel Xeon).", "relaxation with r²SCAN, 2 runs (311 atoms): 142 to 1,329 s each on 16 vCPUs (AMD EPYC).", "single point with r²SCAN, 5 runs (311 to 312 atoms): 427 to 1,399 s each on 32 vCPUs (AMD EPYC).", "relaxation with r²SCAN, 7 runs (312 atoms): 667 to 1,127 s each on 32 vCPUs (AMD EPYC).", "relaxations with a learned potential, and not DFT (312 atoms): 14 s on one shared H100.", "single point with HSE06, 3 runs (311 to 312 atoms): 309 to 339 s each on one H100.", "relaxation with HSE06, 3 runs (311 to 312 atoms): 56 to 92 s each on one H100.", "single point with HSE06 (311 atoms): 262 s on one H200.", "relaxation with HSE06 (312 atoms): 102 s on one H200.", "single point with LAK, 3 runs (311 to 312 atoms): 738 to 1,539 s each on 32 vCPUs (AMD EPYC)."]}